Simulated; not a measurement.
{"formula": "SnGe3Te4", "space_group": "R3m", "property": "a calculation that gave no result", "of": {"calculation": "band gap's change with temperature"}, "method": {"name": "the non-adiabatic theory of Allen, Heine and Cardona, with r²SCAN's electrons and harmonic phonons from displaced atoms in a supercell", "program": "dft"}, "notes": ["The remaining notes are on the crystal's structure and ground state.", "The ground state's two gaps alone don't show whether spin–orbit coupling has inverted the bands."], "caution": "The crystal's structure or ground state is in some doubt; see the notes after the results.", "structure": {"cell": {"a": 8.494, "c": 11.069}, "sites": [["Sn", "3a", 0, 0, 0], ["Ge", "9b", 0.1666, 0.8334, 0.315], ["Te", "3a", 0, 0, 0.5189], ["Te", "9b", 0.1694, 0.8306, 0.8517]], "relaxed_in": "r²SCAN+rVV10", "starting_structure": "an ordered model of a disordered alloy, made by putting other elements into a structure from the Materials Project or the Crystallography Open Database and relaxing it with the learned potential PET-OMat"}, "ground_state": {"method": "r²SCAN+rVV10", "program": "dft", "energy_above_hull_meV_per_atom": 38, "magnetic_order": "none"}, "notes_on_the_results": {"notes": ["The long polar waves need the crystal's Born charges, which couldn't be had. In r²SCAN the least direct gap is under 0.3 eV, which is too small for us to rely on the response to a field.", "The remaining notes are on the crystal's structure and ground state.", "In r²SCAN+rVV10, a gap as narrow as this crystal's is often half the real one, or less."]}, "run_times": {"this_calculation": ["r²SCAN single point (8 atoms, 196 k-points): 8 s on 4 vCPUs (AMD EPYC 9R45).", "r²SCAN DFPT permittivity and Born charges with their ground state (8 atoms, 196 k-points, 2,000-point k-mesh for the density and further k-points of its own for the field's response): 80 s on 16 vCPUs (AMD EPYC).", "The learned potential PET-OMAD, relaxation, and quasi-harmonic phonons in supercells (8-atom unit cell): 1.8 min on 4 vCPUs (AMD EPYC).", "r²SCAN+rVV10 single point, 7 runs (8 atoms, 500 k-points): 17 to 27 s each on 4 vCPUs (AMD EPYC), summing to 2.9 min.", "r²SCAN+rVV10 single point with band energies, 7 runs (8 atoms, 108 k-points, bands at 69 k-points): 6 to 12 s each on 16 vCPUs (AMD EPYC), summing to 66 s.", "The learned potential PET-MAD, relaxation, and quasi-harmonic phonons in supercells (8-atom unit cell): 1.9 min on 4 vCPUs (AMD EPYC).", "Together these used 66 vCPU-minutes."]}}